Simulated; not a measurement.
{"formula": "Zr2ZnN", "space_group": "Cmcm", "property": "optical response and colour of a metal", "method": {"name": "r²SCAN", "program": "dft", "known_error": "In our tests on 21 metals, its reflectance near 633 nm missed the measured one by 4 percentage points in the median, but by 19 to 28 in copper, TiN and AuAl₂, and in an earlier test by 38 in VN."}, "notes": ["The spectrum is that of independent particles, without local fields or spin–orbit coupling. The free electrons' damping isn't calculated, but taken as 0.1 eV. The transitions between bands are smeared by 0.1 eV, and their lifetimes, which would smooth peaks and dips, are left out.", "A reflectance is a flat surface's at normal incidence, and the colour is that of its mirror reflection in daylight. They and ε are means over polarisations. The film is free-standing and has that mean ε, and the sunlight is AM1.5G. The sphere is far smaller than the wavelength, and a value for a range is a mean over photon energy.", "The lowest plasmon is taken as the first energy at which ε₁ rises through zero with an ε₂ under 2, or under 5 if that zero is sharp. The strongest peak of energy loss can lie far higher. Over 8 eV ε₁ often grazes zero, so the plasmon can be many eV wide, and another zero could have counted. Its energy hasn't been tested against measurement."], "structure": {"cell": {"a": 3.282, "b": 17.129, "c": 4.44}, "sites": [["Zr", "4c", 0, 0.106, 0.25], ["Zr", "4c", 0, 0.2902, 0.25], ["Zn", "4c", 0, 0.461, 0.25], ["N", "4c", 0, 0.6975, 0.25]], "relaxed_in": "r²SCAN", "starting_structure": "a calculated one, made by putting other elements into a structure from the Materials Project or the Crystallography Open Database and relaxing it with the learned potential PET-OMat"}, "values": {"unscreened_plasma_energy_of_free_electrons_eV": 3.16, "least_unscreened_plasma_energy_over_polarisations_eV": 2.35, "polarisation_of_plasmon_and_onset": "along a", "lowest_plasmon_eV": 15.36, "interband_onset_eV": null, "reflectance_percent": {"450 nm": 53, "550 nm": 53, "633 nm": 57, "650 nm": 57}, "permittivity_at_633_nm": {"ε1": 0.73, "ε2": 24}, "interband_ε2": {"0.5 eV": 43, "0.75 eV": 39, "1 eV": 31, "1.25 eV": 27, "1.5 eV": 24, "2 eV": 23, "3 eV": 11, "5 eV": 8.1}, "colour_CIELAB": {"L*": 78, "a*": 3, "b*": 1, "C*": 3}, "sunlight_absorbed_by_an_opaque_piece_percent": 44, "daylight_through_a_10_nm_film_percent": 23, "width_of_hyperbolic_range_eV": 0.0, "absorption_of_a_small_sphere_in_water_um2_per_um3": {"400 to 700 nm": 16, "700 to 1350 nm": 4.9}, "mean_interband_ε2_from_800_to_2500_nm": 33}, "ground_state": {"method": "r²SCAN", "program": "dft", "energy_above_hull_meV_per_atom": 27, "magnetic_order": "none"}, "notes_on_the_results": {"notes": ["The free electrons' plasma energy is 3.16 eV (4.2 along a, 2.3 along b and 2.7 along c). The plasmon is given for light polarised along a, where the crystal conducts best. That polarisation's ε₁ first rises through zero at 1.52 eV, but with an ε₂ of 22 that is too damped to count as a plasmon. The lowest zero that is sharp, or has little loss, is the plasmon at 15.36 eV.", "Up to 8 eV, the mean ε₂ of the transitions between bands has a local peak of 8.8 at 6.2 eV. For light polarised along a, the ε₂ of the transitions between bands is already over 1 at 0.3 eV, the lowest energy that is looked at, so no onset is given. A clear window, in which it stays under 1 just above the plasmon, is looked for only where the plasmon lies under 5 eV.", "At 633 nm, by axis, ε is −4.7 + 19i along a, −1.1 + 23i along b and 7.9 + 29i along c.", "Between 0.5 and 5 eV, a small sphere of it in water absorbs with its most prominent peak at 4.20 eV, where its cross-section for each volume is 54 μm² per μm³ and ε is −0.27 + 6.1i. The sphere's plasmon needs ε₁ near −3.5 and a small ε₂.", "From 4.98 eV to 6.80 eV, ε₁ is negative for one polarisation and positive for another, and that is the widest of several such stretches. But to count as hyperbolic it has to be larger in size than ε₂ in both, and no such range is 0.05 eV wide. Within that stretch it comes nearest at 6.36 eV, where ε is −0.97 + 9.8i along a, 2.5 + 8.7i along b and −2.1 + 7.2i along c."]}, "run_times": {"this_property": ["r²SCAN single point with independent-particle optics (8 atoms, 480 k-points, 59 empty bands): 17 min on 4 vCPUs (AMD EPYC)."]}}